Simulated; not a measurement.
{"formula": "CuAlS2", "space_group": "I-42d", "property": "the elastic constants, and the bulk, shear and Young's moduli", "method": {"name": "small strains, starting from the crystal as relaxed in PBE+D3", "program": "our DFT code", "run_in": "PBE+D3", "as_run": ["Our DFT code strained the relaxed crystal, in PBE+D3."], "in_general": "The cell is strained slightly along each independent direction, its atoms are relaxed, and the elastic constants are read from the stresses, in the ground state's own method and magnetic order. The moduli are Hill's means for a dense polycrystal at 0 K. They say how a perfect crystal gives at first, and nothing of when it yields or breaks. Our DFT code, VASP or ABINIT gives the forces and stresses, and our own scripts fit the constants to them. Outside our DFT code they also relax the atoms, and they correct VASP's stress for its cutoff."}, "notes": ["Our DFT code strained the relaxed crystal, in PBE+D3."], "values": {"bulk_modulus_in_GPa": 89, "shear_modulus_in_GPa": 35, "Young's_modulus_in_GPa": 93}, "structure": {"cell": {"a": 5.266, "c": 10.442}, "sites": [["Cu", "4a", 0, 0, 0], ["Al", "4b", 0, 0, 0.5], ["S", "8d", 0.2548, 0.25, 0.125]], "relaxed_in": "PBE+D3", "starting_structure": "a measured one from the Crystallography Open Database"}, "notes_on_the_results": {"notes": ["Elastic constants in GPa (atoms relaxed under strains of about 1%, x along a and y in the plane of a and b): C₁₁ = 117, C₁₂ = 72.6, C₁₃ = 75.8, C₃₃ = 121, C₄₄ = 48.8, C₆₆ = 48.6.", "A polycrystal, by Hill's mean: bulk modulus 89.1 GPa, shear modulus 35.2 GPa, Young's modulus 93.3 GPa, Poisson's ratio 0.33."]}, "run_times": {"this_calculation": ["Our DFT code, PBE+D3 relaxation in a fixed cell for the elastic constants, 4 runs (8 atoms, 147 k-points): from 22 s to 29 s (both of those: 5 steps) on 4 vCPUs, summing to 1.8 min."]}}